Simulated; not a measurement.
{"formula": "Pt6InSb", "space_group": "P4/mmm", "property": "band gap", "method": {"name": "HSE06, without phonons or spin–orbit coupling, but for the values that name the coupling", "program": "dft", "known_error": "In our tests HSE06 closed several narrow gaps, of up to 0.3 eV, and an optical one of 0.75 eV. A zero can also be false where the real crystal has a lower symmetry."}, "structure": {"cell": {"a": 4.028, "c": 8.067}, "sites": [["Pt", "1a", 0, 0, 0], ["Pt", "1b", 0, 0, 0.5], ["Pt", "4i", 0, 0.5, 0.2502], ["In", "1c", 0.5, 0.5, 0], ["Sb", "1d", 0.5, 0.5, 0.5]], "relaxed_in": "r²SCAN", "starting_structure": "a calculated one from the Alexandria database"}, "values": {"band_gap_eV": 0.0, "band_gap_with_spin_orbit_eV": 0.0}, "ground_state": {"method": "r²SCAN", "program": "dft", "energy_above_hull_meV_per_atom": 34, "band_gap_eV": 0.0, "band_gap_with_spin_orbit_eV": 0.0, "magnetic_order": "none"}, "notes_on_the_results": {"notes": ["When HSE06 is made self-consistent with spin–orbit coupling, there is still no gap."]}, "run_times": {"this_property": ["HSE06 single point with band energies (8 atoms, 128 k-points, bands at 3 k-points): 19 s on 16 vCPUs (AMD EPYC).", "r²SCAN+SOC single point with band energies (8 atoms, 192 k-points, with a search for the band edges over many further k-points): 11 s on 16 vCPUs (AMD EPYC).", "HSE06+SOC single point with band energies (8 atoms, 128 k-points, bands at 1 k-point): 68 s on 32 vCPUs (AMD EPYC).", "Together these used 44 vCPU-minutes."]}}